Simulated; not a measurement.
{"series": "Guests put into the same voids of amorphous Ru₈₀P₂₀, in which only the guest changes", "guest": "Al", "host": "amorphous Ru₈₀P₂₀", "what": "One extra Al atom, put in turn into each cell's roomiest void and the roomiest that lies 4.5 Å or more from that, and the lowest way that was found out of the place in which it comes to rest. That can be the site of a host atom, which it has pushed away. These are single hops, often uphill or with neighbours moving too, and not a path across the film.", "method": "Plane-wave PAW DFT in our DFT code, in neutral cells at the host's own lattice, with a Gaussian smearing of 0.1 eV and no vibrational terms. r²SCAN relaxed the atoms to about 0.025 eV/Å, and ran climbing-image elastic bands to 0.06, at the one k-point (¼, ¼, ¼) and without the program's default test that a top has only one unstable direction. Its energies are single points with a search for lower electronic states, on a shifted 2×2×2 mesh, with a smooth cutoff centred on 510 eV, and are extrapolated to no smearing. PBEsol and RPBE have the same structures, scaled to the host's volume in that functional, with no relaxation or search of their own, so a very low barrier can come out negative. They start from r²SCAN's state, or for a foreign guest from V to Ni afresh, with a moment on it.", "search": "The learned potential PET-MAD-S 1.6 let the guest fall, up to six times, to any lower state that it found within 2 Å or behind a barrier under 0.3 eV. It then pulled it in up to 16 directions until it rested in a well 2 Å or more away, and relaxed up to six of those paths. r²SCAN ran up to four of the lowest. From r²SCAN's start, another learned potential then made bands to up to 32 points around the guest, and r²SCAN ran up to three of the lowest. Where r²SCAN met a lower start, both searches proposed again from there, for up to six rounds in all. r²SCAN's lowest band from the last start that moves the guest 1.8 Å or more is given, with any that ends in a well preferred. In 2 of the voids a like guest's result pointed to a much lower path or site, so its path, or its whole structure with this guest in its place, was tried too, with more rounds from any lower start. ", "definitions": "The solution energy is the cell's with the guest, less the host's and that of an atom of the guest's element. Where the host relaxed to a lower state once the guest was taken out, that state is the reference (host_settled_by_eV). The barrier is the path's top over its start, and the top over the element is the sum of those two. Any settling of the glass along the path counts in its top and end. Where the guest's resting place includes the chief moves of a still lower state, which the same cell reached once a guest was taken out in another run, that one is the reference (host_settled_in_another_run_by_eV). An element's reference is its crystal, relaxed in each functional: face-centred cubic Al. A rate is (kT/h) exp(−barrier/kT), with that prefactor assumed, for a guest that is already at the start. It ignores the hop back, and so is no rate of diffusion. Neighbours lie within 0.45 Å of the sum of the two covalent radii. Charges and volumes are Bader's, and are null where the program warned of unstable basins at or beside the guest, and for Be, whose charges proved erratic. Moments are Hirshfeld's, and in a host that is otherwise no magnet a small one on the cell alone may be an artefact. atoms_near lists those within 3.6 Å of the guest, by their x, y and z from it in Å. band is at the one k-point, and gives each image's distance of the guest from its start in Å, and its energy in eV. Of the other bands, an unfinished one was usually stopped as too high, so its top is no saddle, and one to no well ends under 0.05 eV below its top. band's_warnings are the program's own codes. estimated_change_at_a_relaxed_volume_eV comes from the pressures and the bulk modulus, and isn't included in any value.", "lab_check": "This missed its check. In 16 scored cases in Pd–Cu–Si and Fe–Ni–B glasses, the main method's mean barrier was on average 58% from the measured activation energy of diffusion (as tabulated by Faupel et al., Rev. Mod. Phys., 2003), and too low in all, where our mark was 25%. So these single hops' barriers and rates shouldn't be taken for those of long-range diffusion. Changes between guests in one glass were off by a mean of 0.84 eV, or 95% of their measured size, and 29 of the 45 over 0.3 eV had the right sign. No solution energy was checked.", "known_errors": "Sites differ, so in nitrides and carbides a case's mean solution energy has a standard error of about 0.24 eV (34% of its typical size), and its mean barrier one of 0.23 eV (18%). In other hosts those are 0.16 eV (26%) and 0.18 eV (16%). A missed path leaves a barrier too high, and a missed site leaves a solution energy too high and usually its barrier too low. A settling of the glass that no run exposed counts as binding, and leaves a solution energy too low. The later rounds of the search lowered the first round's top by over 0.1 eV in 161 of 791 voids. In 5% of hops the motion across the top is chiefly the host's, so the barrier of the guest's own step may differ. In 15 cases, a search twice as hard from another seed moved 90 solution energies by a mean of 0.24 eV (31% of their mean size): 22 down and 14 up by over 0.1 eV, and at worst by 2.0. It moved 88 barriers by a mean of 0.29 eV (22% of their mean size): 22 down and 24 up by over 0.1 eV, and at worst by 2.5. It moved those 15 cases' mean barriers by a mean of 0.16 eV (12% of their mean size). Going from the one k-point to the mesh moved 1309 barriers of voids and vacancies by a mean of 0.05 eV (5% of their mean size), and a 3×3×3 mesh then moved 16 voids' barriers by a mean of 0.02 eV (1% of their mean size). VASP's r²SCAN, on the same structures, differed from 23 barriers by a mean of 0.005 eV (0.5% of their mean size). The test of a top's order left 13 voids' barriers unchanged, 12 of them in metallic glasses. Three more, in trial cells of nitrides, gave no comparison, as the repeat found a lower start. No larger cell was tried.", "the_host": {"cells": "3 periodic cells with no surface, chosen from four or five for a low energy and no strong Bragg peak, though so small a cell can be partly ordered or demixed. Learned potentials quenched them from the melt (NEP89, under 1 GPa, at about 2 and 40 K/ps). The learned PET-MAD-S 1.6 annealed each briefly and kept whichever of 500 or more local disturbances, swaps of unlike atoms among them, lowered it, and r²SCAN relaxed it to about zero stress. Such a glass can still settle further, and a deposited film can be more porous, less pure or crystalline.", "atoms_in_a_cell": {"P": 20, "Ru": 80}, "in_r²SCAN_without_spin": {"density_g_cm3": 10.66, "one_cell's_rough_bulk_modulus_GPa": 290, "states_at_the_Fermi_level_per_eV_and_atom": 0.82, "mean_Bader_charges_e": {"P": -0.18, "Ru": 0.04}}}, "over_the_voids": {"solution_energy_eV": {"count": 6, "mean": {"r²SCAN": -0.58, "PBEsol": -0.58, "RPBE": -0.55}, "r²SCAN's_range": [-1.12, 0.44], "r²SCAN's_standard_error": 0.25, "methods'_agreement_beyond_0.05_eV": {"on_each_member's_sign": {"agree": 6, "disagree": 0}, "on_each_pair's_order": {"agree": 13, "disagree": 0, "too_close_to_tell": 2}}}, "barrier_eV": {"count": 6, "mean": {"r²SCAN": 1.04, "PBEsol": 1.15, "RPBE": 0.96}, "r²SCAN's_range": [0.57, 1.3], "r²SCAN's_standard_error": 0.11, "methods'_agreement_beyond_0.05_eV": {"on_each_member's_sign": {"agree": 6, "disagree": 0}, "on_each_pair's_order": {"agree": 11, "disagree": 1, "too_close_to_tell": 3}}}, "top_over_the_element_eV": {"count": 6, "mean": {"PBEsol": 0.57}, "r²SCAN's_range": [-0.12], "r²SCAN's_standard_error": 0.19, "methods'_agreement_beyond_0.05_eV": {"on_each_member's_sign": {"agree": 5, "disagree": 1}, "on_each_pair's_order": {"agree": 12, "disagree": 1, "too_close_to_tell": 2}}}}, "voids": [{"cell": 1, "took_the_site_of_a_host_atom": "Ru", "solution_energy_eV": {"r²SCAN": -1.03, "PBEsol": -1.01, "RPBE": -1.0}, "barrier_eV": {"r²SCAN": 1.24, "PBEsol": 1.42, "RPBE": 1.25}, "top_over_the_element_eV": {"r²SCAN": 0.21, "RPBE": 0.24}, "end_over_start_eV": {"r²SCAN": 0.88, "PBEsol": 1.07, "RPBE": 0.9}, "log10_of_the_hop's_rate_per_s": {"100 °C": {"r²SCAN": -3.9, "PBEsol": -6.3, "RPBE": -4.0, "spread": 2.4}, "400 °C": {"r²SCAN": 3.9, "PBEsol": 2.5, "RPBE": 3.8, "spread": 1.4}}, "in_r²SCAN": {"start's_distance_from_the_void_Å": 2.1, "at_the_start": {"neighbours": {"P": {"count": 2, "shortest_Å": 2.57, "mean_Å": 2.59}, "Ru": {"count": 8, "shortest_Å": 2.48, "mean_Å": 2.62}}, "charge_e": 2.07, "volume_Å³": 5.1, "moment_μB": 0.0, "atoms_near": "Ru 2.05 -0.60 1.26; Ru -2.33 0.49 0.87; Ru -0.96 2.23 -0.73; P 0.47 -2.04 -1.50; P -0.66 1.74 1.82; Ru -1.76 -1.63 -1.03; Ru 1.31 2.25 0.60; Ru 2.15 -0.50 -1.53; Ru -0.38 0.09 -2.67; Ru -0.08 -2.25 1.57; Ru -2.80 0.62 -1.70; Ru -0.99 -0.36 3.23; P 3.24 1.00 0.33; Ru 1.19 1.04 3.15; Ru 2.06 -2.89 -0.10"}, "host_atoms_displaced_over_1_Å_at_the_start": {"P": 1, "Ru": 3}, "rise_in_the_cell's_pressure_on_insertion_GPa": 2.93, "estimated_change_at_a_relaxed_volume_eV": {"solution_energy": -0.13, "barrier": -0.12}, "at_the_top": {"neighbours": {"P": {"count": 1, "shortest_Å": 2.58, "mean_Å": 2.58}, "Ru": {"count": 7, "shortest_Å": 2.35, "mean_Å": 2.57}}, "charge_e": 2.04, "volume_Å³": 5.4, "moment_μB": 0.0, "atoms_near": "Ru -2.07 -0.84 -0.75; Ru 1.25 1.89 -0.74; Ru -0.37 -1.38 1.96; Ru 1.86 0.21 1.68; P 1.71 -0.13 -1.93; Ru -0.46 0.65 -2.54; Ru 1.73 -2.11 0.24; Ru -2.38 1.25 1.17; Ru -0.63 -3.13 -0.14; Ru -1.13 3.15 -0.32; P -0.84 2.63 2.13; Ru -2.87 1.45 -1.40; Ru -0.68 -2.22 -2.63; Ru 3.54 0.08 -0.55"}, "moving_most_across_the_top": "the guest", "at_the_end": {"neighbours": {"P": {"count": 1, "shortest_Å": 2.48, "mean_Å": 2.48}, "Ru": {"count": 10, "shortest_Å": 2.37, "mean_Å": 2.66}}, "charge_e": 2.14, "volume_Å³": 4.6, "moment_μB": 0.0}, "jump_Å": 2.63, "neighbours_left_behind": 6, "other_atoms_that_moved_over_1_Å": ["P 2.7", "Ru 2.4", "Ru 1.2"], "band": [[0.0, 0.0], [0.1, -0.04], [0.1, 0.42], [0.3, 1.14], [0.4, 0.88], [0.9], [1.5, 1.21], [1.9, 1.19], [2.2, 1.22], [2.6, 1.27], [2.6, 0.88]], "band's_warnings": ["neb_end_point"], "other_bands'_tops_eV": ["2.47 (unfinished)", "3.17 (unfinished)", "4.04 (unfinished)"], "moved_with_spin": false, "rise_in_the_cell's_pressure_from_start_to_top_GPa": 1.13}}, {"cell": 1, "solution_energy_eV": {"r²SCAN": -1.06, "PBEsol": -0.98, "RPBE": -0.98}, "barrier_eV": {"r²SCAN": 1.3, "PBEsol": 1.24, "RPBE": 1.18}, "top_over_the_element_eV": {"r²SCAN": 0.24, "PBEsol": 0.26, "RPBE": 0.2}, "end_over_start_eV": {"r²SCAN": 1.15, "PBEsol": 1.31, "RPBE": 1.09}, "log10_of_the_hop's_rate_per_s": {"100 °C": {"r²SCAN": -4.7, "PBEsol": -3.8, "RPBE": -3.1, "spread": 1.6}, "400 °C": {"r²SCAN": 3.4, "PBEsol": 3.9, "RPBE": 4.3, "spread": 0.9}}, "in_r²SCAN": {"start's_distance_from_the_void_Å": 0.8, "at_the_start": {"neighbours": {"P": {"count": 2, "shortest_Å": 2.49, "mean_Å": 2.53}, "Ru": {"count": 9, "shortest_Å": 2.43, "mean_Å": 2.58}}, "charge_e": 2.2, "volume_Å³": 4.2, "moment_μB": 0.0, "atoms_near": "Ru -0.23 2.20 -0.99; Ru -0.81 -1.09 2.09; P 0.44 -2.39 0.57; Ru -1.67 -1.79 -0.45; Ru 2.32 0.92 -0.52; Ru -0.39 0.04 -2.53; Ru 1.67 -1.52 -1.21; P 1.20 1.92 1.22; Ru -1.15 1.69 1.62; Ru 2.02 -1.00 1.59; Ru -2.57 0.71 -0.79; P -2.92 -0.19 1.30"}, "host_atoms_displaced_over_1_Å_at_the_start": {"Ru": 3}, "rise_in_the_cell's_pressure_on_insertion_GPa": 2.76, "estimated_change_at_a_relaxed_volume_eV": {"solution_energy": -0.12, "barrier": -0.06}, "at_the_top": {"neighbours": {"P": {"count": 1, "shortest_Å": 2.63, "mean_Å": 2.63}, "Ru": {"count": 8, "shortest_Å": 2.32, "mean_Å": 2.59}}, "charge_e": 2.13, "volume_Å³": 4.6, "moment_μB": 0.0, "atoms_near": "Ru 1.66 1.43 -0.77; Ru 0.40 1.12 2.01; Ru -0.90 -2.13 -0.56; Ru -2.15 0.18 -1.12; Ru 0.34 -0.48 -2.47; P -2.11 -1.08 1.15; Ru 0.38 -1.74 2.09; Ru -2.06 1.94 0.71; P 1.31 -2.64 0.21; Ru 2.63 -1.11 -1.07; Ru -0.98 2.35 -1.95; P 2.68 1.43 1.27; Ru 0.05 3.41 0.63"}, "moving_most_across_the_top": "the guest", "at_the_end": {"neighbours": {"P": {"count": 1, "shortest_Å": 2.63, "mean_Å": 2.63}, "Ru": {"count": 8, "shortest_Å": 2.37, "mean_Å": 2.55}}, "charge_e": 2.11, "volume_Å³": 4.6, "moment_μB": 0.0}, "jump_Å": 2.1, "neighbours_left_behind": 6, "other_atoms_that_moved_over_1_Å": ["Ru 1.2"], "band": [[0.0, 0.0], [0.1, 0.19], [0.1, 0.09], [0.1, 0.35], [0.2, 0.76], [0.4], [0.8, 1.18], [1.3, 1.27], [2.0, 1.24], [2.1, 1.22], [2.1, 1.13]], "other_bands'_tops_eV": ["1.46", "1.62", "1.70", "1.82 (unfinished)", "1.92 (unfinished)", "2.02 (unfinished)"], "moved_with_spin": false, "rise_in_the_cell's_pressure_from_start_to_top_GPa": 0.62}}, {"cell": 2, "solution_energy_eV": {"r²SCAN": -0.2, "PBEsol": -0.28, "RPBE": -0.23}, "barrier_eV": {"r²SCAN": 1.25, "PBEsol": 1.45, "RPBE": 1.18}, "top_over_the_element_eV": {"PBEsol": 1.17, "RPBE": 0.95}, "end_over_start_eV": {"r²SCAN": 0.5, "PBEsol": 0.63, "RPBE": 0.48}, "log10_of_the_hop's_rate_per_s": {"100 °C": {"r²SCAN": -4.0, "PBEsol": -6.7, "RPBE": -3.1, "spread": 3.6}, "400 °C": {"r²SCAN": 3.8, "PBEsol": 2.3, "RPBE": 4.3, "spread": 2.0}}, "in_r²SCAN": {"start's_distance_from_the_void_Å": 0.7, "at_the_start": {"neighbours": {"P": {"count": 1, "shortest_Å": 2.44, "mean_Å": 2.44}, "Ru": {"count": 8, "shortest_Å": 2.38, "mean_Å": 2.58}}, "charge_e": 2.21, "volume_Å³": 4.2, "moment_μB": 0.0, "atoms_near": "Ru 1.90 -1.38 -0.37; Ru -1.74 0.48 -1.59; Ru -1.74 -0.41 1.63; P 0.71 1.13 -2.03; Ru 1.11 -0.24 2.23; Ru -0.08 -2.36 1.15; Ru 2.21 1.43 -0.11; P -2.19 1.56 0.50; P 0.94 2.00 1.69; Ru -0.34 2.78 -0.20; Ru 0.28 -1.09 -2.64; P -0.09 -2.79 -1.18; Ru -2.31 -2.10 -0.42; P 3.18 -0.30 1.29"}, "host_atoms_displaced_over_1_Å_at_the_start": {}, "rise_in_the_cell's_pressure_on_insertion_GPa": 2.13, "estimated_change_at_a_relaxed_volume_eV": {"solution_energy": -0.06, "barrier": -0.11}, "at_the_top": {"neighbours": {"P": {"count": 1, "shortest_Å": 2.47, "mean_Å": 2.47}, "Ru": {"count": 7, "shortest_Å": 2.32, "mean_Å": 2.52}}, "charge_e": 2.07, "volume_Å³": 4.9, "moment_μB": 0.0, "atoms_near": "Ru -1.85 -0.59 1.27; Ru 1.10 0.99 -1.82; Ru 0.69 -0.59 2.27; P 1.13 -1.99 -0.92; Ru -0.90 2.38 -0.37; Ru -1.58 0.12 -2.06; Ru 2.45 0.62 0.67; Ru -1.09 -2.32 -0.96; Ru -0.80 1.47 2.64; P 1.39 2.91 -0.62; Ru 2.36 -2.28 0.91; Ru 3.05 -0.84 -1.38; Ru -3.35 1.10 -0.66"}, "moving_most_across_the_top": "P, 2.5 Å from the guest", "at_the_end": {"neighbours": {"P": {"count": 1, "shortest_Å": 2.37, "mean_Å": 2.37}, "Ru": {"count": 9, "shortest_Å": 2.38, "mean_Å": 2.62}}, "charge_e": 2.18, "volume_Å³": 4.4, "moment_μB": 0.0}, "jump_Å": 2.75, "neighbours_left_behind": 5, "other_atoms_that_moved_over_1_Å": ["P 2.0"], "band": [[0.0, 0.0], [0.2, 0.34], [0.6, 0.71], [1.2, 1.12], [1.5, 1.24], [2.1, 1.2], [2.2, 1.24], [2.4, 1.22], [2.6], [2.7, 0.75], [2.8, 0.58]], "other_bands'_tops_eV": ["1.55 (unfinished)", "1.86 (unfinished)", "2.14 (unfinished)", "2.16 (unfinished)"], "moved_with_spin": false, "rise_in_the_cell's_pressure_from_start_to_top_GPa": 1.37}}, {"cell": 2, "solution_energy_eV": {"r²SCAN": 0.44, "PBEsol": 0.49}, "barrier_eV": {"r²SCAN": 0.57, "PBEsol": 0.64, "RPBE": 0.45}, "top_over_the_element_eV": {"r²SCAN": 1.01, "PBEsol": 1.13, "RPBE": 0.87}, "end_over_start_eV": {"r²SCAN": 0.38, "PBEsol": 0.46, "RPBE": 0.31}, "log10_of_the_hop's_rate_per_s": {"100 °C": {"r²SCAN": 5.2, "PBEsol": 4.3, "RPBE": 6.8, "spread": 2.5}, "400 °C": {"r²SCAN": 8.9, "PBEsol": 8.4, "RPBE": 9.8, "spread": 1.4}}, "in_r²SCAN": {"start's_distance_from_the_void_Å": 0.2, "at_the_start": {"neighbours": {"P": {"count": 2, "shortest_Å": 2.43, "mean_Å": 2.43}, "Ru": {"count": 7, "shortest_Å": 2.35, "mean_Å": 2.48}}, "charge_e": 2.19, "volume_Å³": 4.1, "moment_μB": 0.0, "atoms_near": "Ru 1.39 -1.78 -0.66; Ru -2.14 0.93 -0.35; P -0.64 0.33 2.32; P 0.42 2.17 -1.04; Ru -0.16 -0.02 -2.45; Ru 1.69 0.56 1.71; Ru -0.52 -1.88 1.52; Ru -0.38 2.34 1.15; Ru 2.27 0.70 -1.17; P -0.76 -2.23 -1.56; Ru -2.63 -2.01 -0.26; Ru -2.83 -0.50 1.90"}, "host_atoms_displaced_over_1_Å_at_the_start": {}, "rise_in_the_cell's_pressure_on_insertion_GPa": 2.83, "estimated_change_at_a_relaxed_volume_eV": {"solution_energy": -0.11, "barrier": -0.12}, "at_the_top": {"neighbours": {"P": {"count": 2, "shortest_Å": 2.49, "mean_Å": 2.58}, "Ru": {"count": 8, "shortest_Å": 2.29, "mean_Å": 2.68}}, "charge_e": 2.16, "volume_Å³": 4.6, "moment_μB": 0.0, "atoms_near": "Ru 1.01 1.32 1.58; Ru 0.14 -1.79 -1.53; Ru 1.29 0.86 -1.81; Ru -1.66 -1.58 0.68; P -1.82 0.72 1.54; P -0.54 2.20 -1.41; Ru 0.87 -2.57 1.03; Ru -0.44 -0.59 2.88; P 2.30 -1.80 -0.75; Ru -1.20 2.72 0.70; Ru -2.79 1.07 -0.74; Ru 3.14 0.23 0.03; Ru -1.19 0.13 -2.93; Ru 1.27 3.32 -0.22; Ru 2.37 -0.50 2.64"}, "moving_most_across_the_top": "the guest", "at_the_end": {"neighbours": {"P": {"count": 1, "shortest_Å": 2.56, "mean_Å": 2.56}, "Ru": {"count": 8, "shortest_Å": 2.26, "mean_Å": 2.54}}, "charge_e": 2.13, "volume_Å³": 4.5, "moment_μB": 0.0}, "jump_Å": 2.01, "neighbours_left_behind": 5, "other_atoms_that_moved_over_1_Å": [], "band": [[0.0, 0.0], [0.1, 0.21], [0.2, 0.18], [0.6, 0.36], [1.2, 0.54], [1.7, 0.41], [2.0, 0.35]], "other_bands'_tops_eV": ["0.59", "0.67", "0.94", "0.77 (unfinished)", "1.00 (unfinished)"], "moved_with_spin": false, "rise_in_the_cell's_pressure_from_start_to_top_GPa": 1.18}}, {"cell": 3, "solution_energy_eV": {"PBEsol": -0.54, "RPBE": -0.45}, "barrier_eV": {"PBEsol": 0.85, "RPBE": 0.79}, "top_over_the_element_eV": {"PBEsol": 0.31, "RPBE": 0.34}, "end_over_start_eV": {"PBEsol": -0.32, "RPBE": -0.4}, "log10_of_the_hop's_rate_per_s": {"100 °C": {"r²SCAN": 0.8, "PBEsol": 1.4, "RPBE": 2.3, "spread": 1.5}, "400 °C": {"r²SCAN": 6.5, "PBEsol": 6.8, "RPBE": 7.3, "spread": 0.8}}, "in_r²SCAN": {"start's_distance_from_the_void_Å": 0.3, "at_the_start": {"neighbours": {"P": {"count": 1, "shortest_Å": 2.43, "mean_Å": 2.43}, "Ru": {"count": 9, "shortest_Å": 2.39, "mean_Å": 2.55}}, "charge_e": 2.23, "volume_Å³": 4.0, "moment_μB": 0.0}, "host_atoms_displaced_over_1_Å_at_the_start": {}, "rise_in_the_cell's_pressure_on_insertion_GPa": 2.05, "estimated_change_at_a_relaxed_volume_eV": {"solution_energy": -0.06, "barrier": -0.03}, "at_the_top": {"neighbours": {"P": {"count": 1, "shortest_Å": 2.36, "mean_Å": 2.36}, "Ru": {"count": 8, "shortest_Å": 2.42, "mean_Å": 2.6}}, "charge_e": 2.14, "volume_Å³": 4.6, "moment_μB": 0.0, "atoms_near": "P -0.76 2.23 -0.07; Ru 0.89 -2.07 -0.88; Ru -1.78 -1.43 -0.88; Ru 1.37 -0.99 1.81; Ru 0.38 1.68 1.84; Ru -0.74 1.14 -2.18; Ru 1.56 2.01 -0.71; Ru -2.02 0.27 1.86; P -0.41 -2.64 0.88; Ru 2.89 -0.39 -0.37; P 2.58 1.09 1.32; Ru 1.70 0.02 -2.66; Ru -2.93 1.28 -0.28; P -0.79 -1.01 -2.96"}, "moving_most_across_the_top": "Ru, 2.8 Å from the guest", "at_the_end": {"neighbours": {"P": {"count": 2, "shortest_Å": 2.66, "mean_Å": 2.69}, "Ru": {"count": 8, "shortest_Å": 2.5, "mean_Å": 2.7}}, "charge_e": 2.08, "volume_Å³": 5.4, "moment_μB": 0.0}, "jump_Å": 2.39, "neighbours_left_behind": 6, "other_atoms_that_moved_over_1_Å": ["Ru 2.6"], "band": [[0.0, 0.0], [0.1, 0.19], [0.2, 0.65], [0.5], [0.9, 0.97], [1.3, 0.94], [1.5, 1.02], [1.9, 0.91], [2.2, 0.25], [2.4, -0.17], [2.4, -0.28]], "other_bands'_tops_eV": ["1.09", "1.01 (to no well)", "1.23 (unfinished)", "1.49 (unfinished)", "1.51 (unfinished)"], "moved_with_spin": false, "rise_in_the_cell's_pressure_from_start_to_top_GPa": 0.43}}, {"cell": 3, "solution_energy_eV": {"r²SCAN": -1.12, "PBEsol": -1.15, "RPBE": -1.03}, "barrier_eV": {"r²SCAN": 1.0, "PBEsol": 1.28, "RPBE": 0.94}, "top_over_the_element_eV": {"r²SCAN": -0.12, "PBEsol": 0.13, "RPBE": -0.09}, "end_over_start_eV": {"r²SCAN": 0.2, "PBEsol": 0.39, "RPBE": 0.22}, "log10_of_the_hop's_rate_per_s": {"100 °C": {"r²SCAN": -0.6, "PBEsol": -4.4, "RPBE": 0.2, "spread": 4.6}, "400 °C": {"r²SCAN": 5.6, "PBEsol": 3.6, "RPBE": 6.1, "spread": 2.5}}, "host_settled_in_another_run_by_eV": {"r²SCAN": 0.19}, "in_r²SCAN": {"start's_distance_from_the_void_Å": 0.7, "at_the_start": {"neighbours": {"P": {"count": 1, "shortest_Å": 2.58, "mean_Å": 2.58}, "Ru": {"count": 8, "shortest_Å": 2.45, "mean_Å": 2.6}}, "charge_e": 2.14, "volume_Å³": 4.7, "moment_μB": 0.0, "atoms_near": "Ru -2.05 -1.33 -0.08; Ru 0.68 1.12 2.11; Ru 0.25 0.81 -2.40; Ru 2.43 -0.28 0.78; P -2.38 0.97 0.22; Ru -0.59 2.53 0.23; Ru 1.55 -1.49 -1.51; Ru 0.49 -2.56 0.67; P 2.28 0.92 -1.31; Ru -1.17 -1.02 2.33; P -0.71 -2.28 -1.59"}, "host_atoms_displaced_over_1_Å_at_the_start": {"P": 2, "Ru": 2}, "rise_in_the_cell's_pressure_on_insertion_GPa": 1.89, "estimated_change_at_a_relaxed_volume_eV": {"solution_energy": -0.03, "barrier": -0.09}, "at_the_top": {"neighbours": {"P": {"count": 1, "shortest_Å": 2.52, "mean_Å": 2.52}, "Ru": {"count": 8, "shortest_Å": 2.4, "mean_Å": 2.6}}, "charge_e": 2.1, "volume_Å³": 5.0, "moment_μB": 0.0, "atoms_near": "Ru -0.88 -1.99 -1.03; Ru 2.03 0.60 1.17; Ru 0.61 2.24 -0.69; Ru -0.15 -1.97 1.47; P -1.44 0.12 -2.06; Ru -1.64 1.79 0.96; Ru -0.17 0.30 2.68; Ru -2.62 -0.65 0.89; Ru 0.86 0.41 -2.74; Ru 0.63 2.65 1.84; Ru 3.25 -1.23 0.03; Ru 1.99 -1.98 -2.11"}, "moving_most_across_the_top": "the guest", "at_the_end": {"neighbours": {"P": {"count": 1, "shortest_Å": 2.48, "mean_Å": 2.48}, "Ru": {"count": 10, "shortest_Å": 2.41, "mean_Å": 2.66}}, "charge_e": 2.16, "volume_Å³": 4.5, "moment_μB": 0.0}, "jump_Å": 2.13, "neighbours_left_behind": 3, "other_atoms_that_moved_over_1_Å": ["P 1.7", "Ru 1.2"], "band": [[0.0, 0.0], [0.1, 0.09], [0.2, 0.37], [0.4, 0.68], [0.9, 0.62], [1.0, 0.75], [1.6, 0.99], [1.8, 0.89], [1.9, 0.85], [2.0, 0.4], [2.1, 0.22]], "other_bands'_tops_eV": ["1.12 (unfinished)", "1.64 (unfinished)", "1.79 (unfinished)", "1.80 (unfinished)", "1.84 (unfinished)", "1.99 (unfinished)"], "proposed_paths_that_gave_no_band": 2, "moved_with_spin": false, "rise_in_the_cell's_pressure_from_start_to_top_GPa": 1.37}}], "run_times": ["a search for paths on the learned potential PET-MAD-S 1.6 (101 atoms): 4,403 s on 16 vCPUs (AMD EPYC).", "r²SCAN relaxations and elastic bands in our DFT code, for a guest in a void, 6 runs (101 atoms): 862 to 2,258 s each on 16 vCPUs (AMD EPYC).", "searches for saddles and their ends with a learned potential, and not DFT, 7 runs (101 atoms): 57 to 215 s each on one shared H100.", "r²SCAN relaxations and elastic bands in our DFT code, for a guest in a void, 6 runs (101 atoms): 64 to 172 s each on one H200.", "searches for lower electronic states, and single points in r²SCAN, PBEsol and RPBE, in our DFT code, 6 runs (100 to 101 atoms): 35 to 106 s each on one H200.", "r²SCAN relaxations and elastic bands in our DFT code, for a guest in a void, 6 runs (101 atoms): 39 to 78 s each on one H100.", "searches for lower electronic states, and single points in r²SCAN, PBEsol and RPBE, in our DFT code, 3 runs (100 to 101 atoms): 36 to 89 s each on one H100.", "a search for paths on the learned potential PET-MAD-S 1.6 (101 atoms): 3,024 s on 4 vCPUs (AMD EPYC 9755).", "r²SCAN relaxation of an element's crystal in our DFT code (1 atoms): 6 s on 8 vCPUs (AMD EPYC).", "PBEsol relaxation of an element's crystal in our DFT code (1 atoms): 5 s on 8 vCPUs (AMD EPYC).", "RPBE relaxation of an element's crystal in our DFT code (1 atoms): 6 s on 8 vCPUs (AMD EPYC)."]}